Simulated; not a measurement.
{"material": "Ccce AuSn₄(001) on Fd-3m MgCu₂(100)", "family": "joints between two conductors", "design": {"substrate": "MgCu2", "film": "AuSn4", "fit": 1}, "method": "One abrupt interface between two stoichiometric slabs in vacuum, at 0 K, with the film strained to the substrate. Indices are on the axes of each space group's standard setting. Each crystal was relaxed beforehand in r²SCAN+rVV10 in VASP. The learned potential PET-MAD ranked its faces and endings, and with D3 chose the arrangement, and but for magnetic metals and some other magnets set the film's thinning and inner displacements and each slab's far face, which DFT holds as they are. r²SCAN+rVV10 in our DFT code (PAW, 480 eV, dipole correction) relaxed up to 6 Å on each side of the interface, and the same atoms of each slab alone, for up to three pairs of endings. The values are those of the pair with the highest work of separation less the cost of its two cuts, which is the potential's less what the bare slabs gain in DFT.", "check_against_measurements": {"summary": "The works were compared with published values for 30 pairs. The 6 pairs of solid elements, whose values rest on estimated surface energies, were 0.27 J/m² off (root mean square), but the 24 of a metal on a carbide, nitride or boride, mostly measured as liquid drops and then raised by 28% (the median by which the solid metals' calculated surface energies exceed their liquids' measured surface tensions), were 1.3 J/m² too high on average, and their differences hardly beat predicting none (1.15 against 1.26 J/m²). The work functions of 41 faces, nearly all of elements, were 0.31 eV off, and 0.11 eV too low on average. Works between other compounds, and the distance, are unchecked. About a fifth of the library was added after this comparison: most of its magnets, ordered alloys and semimetals, every crystal of over 24 atoms, and those with Pr, Nd or a noble gas.", "properties": {"work of separation": {"bar": "missed, with an error in a change of 1.18 J/m², against a bar of 0.45 and 1.44 for predicting no change", "least_change_taken_as_resolved": "1.45 J/m²"}, "contact potential": {"bar": "missed, with an error in a change of 0.41 eV, against a bar of 0.30 and 0.82 for predicting no change", "least_change_taken_as_resolved": "0.45 eV"}}}, "warnings": ["Nothing tests how far the two crystals would react in time, or whether this interface could be grown. Other faces, endings or oxygen contents can give very different values."], "caution": "Some of these results are doubtful; see the notes after them.", "substrate": {"formula": "MgCu2", "space_group": "Fd-3m", "lattice_lengths_A": [6.94, 6.94, 6.94], "face": "(100)", "cells_in_the_ending": 1, "outer_planes_before_relaxing": "Cu₂, Mg at 0.9 Å, Cu₂ at 1.7 Å, Mg at 2.6 Å", "on_the_relaxed_bare_face": "each element's outermost atom lies at a depth of 0.0 Å for Cu and 0.6 Å for Mg", "bare_work_function_eV": 4.31}, "film": {"formula": "AuSn4", "space_group": "Ccce", "lattice_lengths_A": [6.533, 11.803, 6.516], "face": "(001)", "cells_in_the_ending": 1, "outer_planes_before_relaxing": "Sn₂, Au at 1.1 Å, Sn₂ at 2.2 Å", "on_the_relaxed_bare_face": "each element's outermost atom lies at a depth of 0.0 Å for Sn and 1.3 Å for Au", "note": "The lattice lengths are the unstrained crystal's, and the bare levels the strained film's.", "bare_work_function_eV": 4.3}, "fit": "3 cells of AuSn₄(001) on 5 of MgCu₂(100), with [110] along [001], in 120.4 Å² and 165 atoms; the film is strained by +4.1% and +0.0% in the plane and −2.0% along its normal", "values": {"work_of_separation_J_per_m2": 2.08, "shortest_distance_across_A": 2.57, "contact_potential_eV": -0.02}, "standard_errors": {}, "definitions": {"work_of_separation_J_per_m2": "The energy to part the interface into two relaxed slabs, with the film still strained.", "shortest_distance_across_A": "The shortest distance between an atom of the substrate and one of the film.", "contact_potential_eV": "The film's work function less the substrate's, on the bare faces that join."}, "search": ["the learned potential PET-MAD, with D3's dispersion, relaxed 32 placings of 2 pairs of endings, and has a work of separation of 2.21 J/m² for this one", "MgCu₂ ends, before relaxing and in one cell of its face, in Cu₂, Mg at 0.9 Å, Cu₂ at 1.7 Å, Mg at 2.6 Å", "AuSn₄ ends, before relaxing and in one cell of its face, in Sn₂, Au at 1.1 Å, Sn₂ at 2.2 Å"], "other_endings": ["in the same DFT with MgCu₂ ending in Mg, Cu₂ at 0.9 Å, Mg at 1.7 Å, Cu₂ at 2.6 Å, which ranks 0.24 J/m² behind: contact potential +0.57 eV and work of separation 1.84 J/m², with a bare work function of 3.73 eV for MgCu₂ and Sn–Cu nearest across (its joined cell's furthest atom, of Au, moved 1.81 Å; less sure, for a rearranged joined cell)"], "bonding": "shortest distance across 2.57 Å (Sn–Cu, the film's atom first); contacts within 1.17 times their covalent radii and 0.7 Å of both atoms' shortest: Sn–Cu 31.6 per nm² at 2.57–3.14 Å, Au–Cu 8.3 per nm² at 2.67–2.84 Å, Au–Mg 3.3 per nm² at 2.77–2.85 Å, Sn–Mg 6.6 per nm² at 2.97–3.06 Å", "structure": {"cell_A": [[4.907, 4.907, 0.0], [-14.721, 9.814, 0.0], [0.0, 0.0, 38.4]], "symbols": "Mg Cu Cu Mg Cu Cu Mg Cu Cu Mg Cu Cu Mg Cu Cu Mg Cu Cu Mg Cu Cu Mg Cu Cu Mg Cu Cu Mg Cu Cu Mg Cu Cu Mg Cu Cu Mg Cu Cu Mg Cu Cu Mg Cu Cu Mg Cu Cu Mg Cu Cu Mg Cu Cu Mg Cu Cu Mg Cu Cu Mg Cu Cu Mg Cu Cu Mg Cu Cu Mg Cu Cu Mg Cu Cu Mg Cu Cu Mg Cu Cu Mg Cu Cu Mg Cu Cu Mg Cu Cu Mg Cu Cu Mg Cu Cu Mg Cu Cu Mg Cu Cu Mg Cu Cu Sn Sn Au Sn Sn Sn Sn Au Sn Sn Sn Sn Au Sn Sn Sn Sn Au Sn Sn Sn Sn Au Sn Sn Sn Sn Au Sn Sn Sn Sn Au Sn Sn Sn Sn Au Sn Sn Sn Sn Au Sn Sn Sn Sn Au Sn Sn Sn Sn Au Sn Sn Sn Sn Au Sn Sn", "substrate_atoms": 105, "positions_from_the_learned_potential_A": [[-7.36, 9.81, 7.37], [-9.81, 13.48, 8.13], [-9.81, 11.06, 8.13], [-7.36, 12.26, 9.0], [-6.13, 9.81, 9.83], [-8.59, 9.81, 9.84], [-9.82, 12.27, 10.71], [-7.36, 11.04, 11.56], [-12.27, 8.59, 11.56], [-9.82, 9.81, 12.43], [-8.59, 12.27, 13.27], [-6.13, 12.27, 13.27], [-7.37, 9.83, 14.13], [-9.81, 13.5, 15.02], [-9.85, 11.05, 14.99], [-7.35, 12.29, 15.86], [-6.14, 9.83, 16.6], [-8.58, 9.83, 16.66], [-9.78, 12.27, 17.55], [-7.32, 11.08, 18.37], [-12.1, 8.56, 18.62], [-2.45, 4.9, 7.37], [-4.91, 8.57, 8.13], [-4.9, 6.15, 8.13], [-2.46, 7.36, 9.0], [-1.23, 4.9, 9.83], [-3.68, 4.9, 9.84], [-4.91, 7.36, 10.71], [-2.45, 6.13, 11.56], [-2.45, 8.59, 11.56], [-4.91, 4.91, 12.43], [-3.68, 7.36, 13.27], [-1.23, 7.36, 13.27], [-2.45, 4.9, 14.14], [-4.89, 8.59, 14.95], [-4.91, 6.13, 14.98], [-2.46, 7.36, 15.82], [-1.25, 4.88, 16.69], [-3.68, 4.87, 16.68], [-4.91, 7.44, 17.51], [-2.49, 6.17, 18.35], [-2.47, 8.58, 18.49], [-2.45, 9.81, 7.37], [-9.81, 8.57, 8.13], [-4.9, 11.06, 8.13], [-7.36, 7.36, 9.0], [-6.13, 4.9, 9.83], [-3.68, 9.81, 9.84], [-9.82, 7.36, 10.71], [-7.36, 6.13, 11.56], [-7.36, 8.59, 11.56], [-4.91, 9.81, 12.43], [-8.59, 7.36, 13.27], [-6.13, 7.36, 13.27], [-7.35, 4.91, 14.13], [-9.84, 8.6, 15.0], [-4.89, 11.05, 14.96], [-7.36, 7.36, 15.82], [-6.14, 4.9, 16.69], [-3.64, 9.82, 16.65], [-9.78, 7.3, 17.55], [-7.34, 6.16, 18.48], [-7.32, 8.58, 18.33], [-12.27, 9.81, 7.37], [0.0, 3.66, 8.13], [0.0, 1.24, 8.13], [-12.27, 12.26, 9.0], [-11.04, 9.81, 9.83], [-13.5, 9.81, 9.84], [-0.0, 2.45, 10.71], [-12.27, 11.04, 11.56], [2.45, 3.68, 11.56], [4.91, 4.91, 12.43], [1.23, 2.45, 13.27], [-11.04, 12.27, 13.27], [-12.28, 9.82, 14.16], [0.0, 3.67, 14.99], [0.01, 1.22, 15.01], [-12.27, 12.26, 15.88], [-11.05, 9.84, 16.78], [-13.48, 9.8, 16.8], [-0.02, 2.48, 17.54], [-12.39, 11.03, 18.63], [2.39, 3.63, 18.42], [2.45, 4.9, 7.37], [-4.91, 3.66, 8.13], [0.0, 6.15, 8.13], [-2.46, 2.45, 9.0], [3.68, 4.9, 9.83], [1.22, 4.9, 9.84], [-0.0, 7.36, 10.71], [2.45, 6.13, 11.56], [-2.45, 3.68, 11.56], [-0.0, 4.91, 12.43], [-3.68, 2.45, 13.27], [-1.23, 2.45, 13.27], [2.46, 4.9, 14.15], [-4.91, 3.68, 14.96], [0.0, 6.12, 14.98], [-2.45, 2.44, 15.85], [3.66, 4.93, 16.74], [1.21, 4.91, 16.73], [-0.03, 7.36, 17.45], [2.41, 6.15, 18.53], [-2.44, 3.67, 18.51], [-2.02, 3.73, 31.01], [1.21, 3.92, 31.03], [2.03, 6.28, 29.87], [4.08, 4.45, 29.19], [-0.02, 8.11, 29.19], [-1.63, 2.98, 27.93], [0.79, 4.66, 27.94], [2.86, 3.01, 26.93], [3.8, 5.59, 25.94], [0.27, 6.97, 25.94], [-1.92, 3.96, 24.81], [1.09, 3.7, 24.82], [2.04, 6.37, 23.84], [3.4, 4.15, 22.59], [-0.04, 7.99, 22.78], [-1.71, 2.13, 21.1], [1.26, 2.84, 20.73], [-10.65, 12.3, 20.23], [4.81, 4.96, 19.28], [-0.17, 4.99, 19.28], [-3.66, 10.27, 31.01], [-5.33, 5.56, 31.03], [-4.51, 7.92, 29.87], [-2.46, 6.09, 29.19], [-6.56, 9.75, 29.19], [-3.26, 9.52, 27.93], [-5.76, 6.3, 27.94], [-3.69, 4.64, 26.93], [-2.74, 7.23, 25.94], [-6.28, 8.61, 25.94], [-3.56, 10.5, 24.81], [-5.46, 5.33, 24.82], [-4.49, 7.88, 23.96], [-2.37, 6.24, 22.99], [-6.47, 9.52, 22.84], [-3.44, 7.13, 20.54], [-2.93, 10.05, 21.1], [0.64, 7.43, 20.2], [-4.99, 4.92, 19.18], [-6.32, 7.67, 20.51], [-10.2, 11.91, 31.01], [-6.97, 12.1, 31.03], [-11.06, 9.55, 29.87], [-9.0, 7.72, 29.19], [-13.11, 11.38, 29.19], [-9.8, 11.16, 27.93], [-7.39, 12.84, 27.94], [-5.32, 11.19, 26.93], [-9.28, 8.87, 25.94], [-12.82, 10.24, 25.94], [-10.1, 12.14, 24.81], [-7.09, 11.88, 24.82], [-11.05, 9.53, 23.84], [-9.06, 7.79, 22.7], [0.82, 1.08, 23.18], [-9.11, 11.0, 22.07], [-6.15, 11.71, 20.65], [-4.86, 9.88, 19.01], [-9.58, 9.74, 19.23], [-12.08, 9.67, 21.15]], "relaxed_positions_A": [[-7.36, 9.81, 7.37], [-9.81, 13.48, 8.13], [-9.81, 11.06, 8.13], [-7.36, 12.26, 9.0], [-6.13, 9.81, 9.83], [-8.59, 9.81, 9.84], [-9.82, 12.27, 10.71], [-7.36, 11.04, 11.56], [-12.27, 8.59, 11.56], [-9.82, 9.81, 12.43], [-8.59, 12.27, 13.27], [-6.13, 12.27, 13.27], [-7.37, 9.83, 14.15], [-9.82, 13.49, 15.05], [-9.84, 11.05, 15.01], [-7.35, 12.3, 15.9], [-6.14, 9.82, 16.64], [-8.57, 9.83, 16.69], [-9.78, 12.28, 17.6], [-7.32, 11.07, 18.4], [-12.11, 8.55, 18.65], [-2.45, 4.9, 7.37], [-4.91, 8.57, 8.13], [-4.9, 6.15, 8.13], [-2.46, 7.36, 9.0], [-1.23, 4.9, 9.83], [-3.68, 4.9, 9.84], [-4.91, 7.36, 10.71], [-2.45, 6.13, 11.56], [-2.45, 8.59, 11.56], [-4.91, 4.91, 12.43], [-3.68, 7.36, 13.27], [-1.23, 7.36, 13.27], [-2.45, 4.9, 14.16], [-4.89, 8.59, 14.97], [-4.91, 6.14, 15.0], [-2.46, 7.36, 15.86], [-1.26, 4.88, 16.72], [-3.68, 4.88, 16.72], [-4.91, 7.44, 17.55], [-2.48, 6.17, 18.4], [-2.48, 8.58, 18.54], [-2.45, 9.81, 7.37], [-9.81, 8.57, 8.13], [-4.9, 11.06, 8.13], [-7.36, 7.36, 9.0], [-6.13, 4.9, 9.83], [-3.68, 9.81, 9.84], [-9.82, 7.36, 10.71], [-7.36, 6.13, 11.56], [-7.36, 8.59, 11.56], [-4.91, 9.81, 12.43], [-8.59, 7.36, 13.27], [-6.13, 7.36, 13.27], [-7.36, 4.91, 14.15], [-9.84, 8.6, 15.01], [-4.9, 11.05, 14.98], [-7.36, 7.36, 15.86], [-6.14, 4.9, 16.72], [-3.65, 9.81, 16.69], [-9.77, 7.3, 17.6], [-7.37, 6.16, 18.51], [-7.3, 8.57, 18.38], [-12.27, 9.81, 7.37], [0.0, 3.66, 8.13], [0.0, 1.24, 8.13], [-12.27, 12.26, 9.0], [-11.04, 9.81, 9.83], [-13.5, 9.81, 9.84], [-0.0, 2.45, 10.71], [-12.27, 11.04, 11.56], [2.45, 3.68, 11.56], [4.91, 4.91, 12.43], [1.23, 2.45, 13.27], [-11.04, 12.27, 13.27], [-12.28, 9.82, 14.18], [0.0, 3.67, 15.01], [0.01, 1.21, 15.02], [-12.27, 12.25, 15.91], [-11.05, 9.84, 16.81], [-13.49, 9.79, 16.83], [-0.03, 2.47, 17.57], [-12.38, 11.03, 18.65], [2.37, 3.63, 18.46], [2.45, 4.9, 7.37], [-4.91, 3.66, 8.13], [0.0, 6.15, 8.13], [-2.46, 2.45, 9.0], [3.68, 4.9, 9.83], [1.22, 4.9, 9.84], [-0.0, 7.36, 10.71], [2.45, 6.13, 11.56], [-2.45, 3.68, 11.56], [-0.0, 4.91, 12.43], [-3.68, 2.45, 13.27], [-1.23, 2.45, 13.27], [2.45, 4.89, 14.18], [-4.92, 3.68, 14.98], [-0.0, 6.13, 15.01], [-2.46, 2.44, 15.89], [3.65, 4.92, 16.77], [1.21, 4.91, 16.75], [-0.03, 7.35, 17.51], [2.4, 6.16, 18.56], [-2.44, 3.66, 18.55], [-1.98, 3.76, 31.06], [1.26, 3.95, 31.08], [2.08, 6.31, 29.92], [4.13, 4.48, 29.24], [0.02, 8.14, 29.24], [-1.58, 3.0, 27.98], [0.83, 4.69, 27.99], [2.9, 3.03, 26.98], [3.85, 5.62, 25.99], [0.31, 7.0, 25.99], [-1.88, 3.98, 24.86], [1.13, 3.72, 24.87], [2.1, 6.4, 23.86], [3.49, 4.17, 22.63], [-0.01, 8.0, 22.84], [-1.71, 2.19, 21.09], [1.29, 2.85, 20.81], [-10.66, 12.3, 20.24], [4.79, 4.99, 19.33], [-0.16, 4.96, 19.3], [-3.62, 10.3, 31.06], [-5.29, 5.58, 31.08], [-4.47, 7.94, 29.92], [-2.42, 6.11, 29.24], [-6.52, 9.77, 29.24], [-3.22, 9.55, 27.98], [-5.71, 6.33, 27.99], [-3.64, 4.67, 26.98], [-2.7, 7.26, 25.99], [-6.23, 8.63, 25.99], [-3.51, 10.53, 24.86], [-5.41, 5.36, 24.87], [-4.44, 7.91, 23.98], [-2.33, 6.25, 23.04], [-6.45, 9.59, 22.92], [-3.46, 7.14, 20.59], [-2.89, 10.04, 21.13], [0.62, 7.42, 20.24], [-5.0, 4.91, 19.22], [-6.33, 7.7, 20.58], [-10.16, 11.93, 31.06], [-6.92, 12.13, 31.08], [-11.01, 9.58, 29.92], [-8.96, 7.75, 29.24], [-13.06, 11.41, 29.24], [-9.76, 11.18, 27.98], [-7.35, 12.87, 27.99], [-5.28, 11.21, 26.98], [-9.24, 8.89, 25.99], [-12.77, 10.27, 25.99], [-10.05, 12.16, 24.86], [-7.05, 11.9, 24.87], [-11.04, 9.55, 23.89], [-9.08, 7.81, 22.76], [0.89, 1.11, 23.25], [-9.13, 10.99, 22.11], [-6.17, 11.69, 20.69], [-4.87, 9.86, 19.06], [-9.58, 9.75, 19.25], [-12.06, 9.66, 21.21]], "largest_force_eV_per_A": 0.018}, "notes_on_the_results": {"warnings": ["The joined cell has rearranged, moving an atom of Sn in AuSn₄ by 3.3 Å, and another search could end elsewhere.", "In the joined cell, through much of the slab of AuSn₄, some distances between neighbours have changed by about 0.5 Å beyond any strain, so it may no longer have the structure that is named."]}, "run_times": ["structure search with the learned potential PET-MAD and D3 (165 atoms): 302 s on 16 vCPUs (Intel Xeon).", "r²SCAN+rVV10 relaxation of a slab in our DFT code, 5 runs (60 to 165 atoms): 189 to 1,239 s each on 16 vCPUs (Intel Xeon).", "r²SCAN+rVV10 single point of a slab in our DFT code, 2 runs (165 atoms): 298 to 514 s each on 60 vCPUs (AMD EPYC).", "r²SCAN+rVV10 single point of a slab in our DFT code, 3 runs (60 to 105 atoms): 130 to 347 s each on 16 vCPUs (Intel Xeon)."]}